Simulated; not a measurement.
{"formula": "Ta5Si3", "space_group": "I4/mcm", "property": "relaxed structure and ground state", "method": {"name": "BEEF-vdW", "program": "VASP 6.6.1", "in_general": "The crystal is relaxed with density functional theory in VASP, a plane-wave PAW code, using BEEF-vdW, a nonlocal van der Waals functional that was trained on molecules, solids and surfaces, with spin. DFT starts from a learned potential's guess (PET-MAD or PET-OMat) where that lies near the starting structure, and from the starting structure too where the guess goes far. A few collinear magnetic orders are tried wherever a moment survives, and the relaxation keeps the starting symmetry unless such an order lowers it. All this is at 0 K, for perfectly ordered crystals, without zero-point energy, spin–orbit coupling or a Hubbard U. VASP gives the energies, forces and stresses, and our own optimiser moves the atoms and the cell, with the stress corrected for the finite cutoff."}, "structure": {"cell": {"a": 6.55, "c": 11.931}, "sites": [["Ta", "4c", 0, 0, 0], ["Ta", "16l", 0.1646, 0.6646, 0.1503], ["Si", "4a", 0, 0, 0.25], ["Si", "8h", 0.37, 0.87, 0]], "relaxed_in": "BEEF-vdW", "starting_structure": "a measured one from the Crystallography Open Database", "before_relaxation": {"space_group": "I4/mcm", "cell": {"a": 6.517, "c": 11.873}, "sites": [["Ta", "4c", 0, 0, 0], ["Ta", "16l", 0.166, 0.666, 0.15], ["Si", "4a", 0, 0, 0.25], ["Si", "8h", 0.375, 0.875, 0]]}}, "values": {"volume_Å3_per_atom": 15.99, "density_g_per_cm3": 12.83, "formation_energy_eV_per_atom": -0.613, "band_gap_eV": 0.0, "magnetic_order": "none"}, "measured": ["Measured at an unlisted temperature: a = 6.517 Å and c = 11.873 Å (Planseeberichte für Pulvermetallurgie 9, 54, 1961; COD 1528331). The relaxed volume is 1.5% larger. In the measured cell, the relaxed fractional coordinates put every atom within 0.05 Å of its measured place. One Si atom's nearest Si in the measured crystal lies at 2.30 Å, and in the relaxed one those two lie 2.41 Å apart. Either the calculation or the measurement may be at fault, since published coordinates are often much less sure than the cell."], "notes_on_the_results": {"notes": ["Relaxed Ta₅Si₃: space group I4/mcm, 16 atoms in the primitive cell, 15.99 Å³ per atom, 12.83 g/cm³", "Neighbours: Ta1 has 6 Si (4 at 2.57 and 2 at 2.98 Å) and 8 Ta at 3.03 Å. Ta2 has 5 Si (1 at 2.61, 2 at 2.64 and 2 at 2.72 Å) and 10 Ta at 2.86 to 3.46 Å. Si1 has 10 Ta (8 at 2.72 and 2 at 2.98 Å). Si2 has 1 Si at 2.41 Å and 8 Ta (2 at 2.57, 2 at 2.61 and 4 at 2.64 Å).", "Formation energy: −0.613 eV per atom, from bcc Ta (space group Im-3m) and Si (space group Fd-3m).", "Magnetism: no moments. No lower state came from starting with parallel spins.", "Band gap (BEEF-vdW): none, so it is a metal. The density of states at the Fermi level, averaged over about 0.1 eV, is 0.37 per eV per atom."]}, "run_times": {"this_calculation": ["VASP, BEEF-vdW single point, 4 runs (16 atoms): from 36 s (16 k-points, spin-polarised, light settings) to 1.9 min (5×5×5 k-mesh, spin-polarised, light settings) on 32 vCPUs, summing to 4.5 min.", "The learned potential PET-OMat, finite-difference Hessian to precondition DFT's relaxation, 2 runs (16 atoms): 9 to 10 s each on 4 vCPUs (Intel Xeon).", "VASP, BEEF-vdW relaxation, 2 runs (16 atoms): 2.5 min (75 k-points, 4 steps) and 4.9 min (200 k-points, 3 steps) on 32 vCPUs.", "VASP, BEEF-vdW single point with band energies (16 atoms, 200 k-points, bands at 61 k-points): 2.0 min on 32 vCPUs (Intel Xeon).", "Together these used 7.5 vCPU-hours."]}}